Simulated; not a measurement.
{"formula": "C6H13NO3", "space_group": "P-1", "property": "spin–orbit splittings at the band edges", "method": {"name": "r²SCAN with spin–orbit coupling", "program": "dft", "known_error": "In our tests on 11 semiconductors with no atom heavier than tellurium, r²SCAN's split-off energies were typically 5% under the measured ones (in Carrier and Wei, arXiv:cond-mat/0403409), while its gaps are usually too narrow, and its spin splittings have had only one test against measurement (Sakano et al., arXiv:1205.3005)."}, "notes": ["The bands, and so the gap, were made self-consistent with spin–orbit coupling, with no atom moved.", "The crystal has an inversion, which with time reversal keeps every level twofold, so no band's spins are split.", "Coordinates of k are in the reciprocal axes of the conventional cell.", "The remaining notes are on the crystal's structure and ground state.", "In a crystal of molecules, the gap in r²SCAN+rVV10 was typically 35 to 45% narrower than by G₀W₀ in our tests."], "values": {"r²SCAN_gap_without_the_coupling_eV": 5.24, "r²SCAN_gap_with_the_coupling_eV": 5.24, "valence_top_at": "zone-boundary point k = (0.5, 0, 0.5)", "conduction_bottom_at": "zone-boundary point k = (0, 0.5, 0)", "valence_spin_splitting_meV": 0, "valence_spin_splitting_coefficient_α_eV_Å": 0, "conduction_spin_splitting_meV": 0, "conduction_spin_splitting_coefficient_α_eV_Å": 0}, "structure": {"cell": {"a": 5.772, "b": 7.042, "c": 9.478, "alpha": 83.72, "beta": 73.62, "gamma": 78.96}, "sites": [["C", "2i", -0.0091, 0.2616, 0.4235], ["C", "2i", 0.1705, 0.3937, 0.3412], ["C", "2i", 0.2064, 0.1847, 1.0043], ["C", "2i", 0.2638, 0.0363, 0.7852], ["C", "2i", 0.3605, 0.3353, 0.9255], ["C", "2i", 0.4257, 0.1773, 0.697], ["H", "2i", 0.0116, 0.2369, 1.0114], ["H", "2i", 0.0115, 0.7542, 0.4603], ["H", "2i", 0.0539, 0.1177, 0.3799], ["H", "2i", 0.1941, 0.6861, 0.5869], ["H", "2i", 0.0718, 0.0918, 0.7855], ["H", "2i", 0.1719, 0.4232, 0.7631], ["H", "2i", 0.2293, 0.1528, 0.1151], ["H", "2i", 0.2919, 0.4729, 0.9777], ["H", "2i", 0.3228, 0.8954, 0.7372], ["H", "2i", 0.383, 0.877, 0.3048], ["H", "2i", 0.4094, 0.2051, 0.5842], ["H", "2i", 0.4687, 0.4653, 0.7131], ["H", "2i", 0.4487, 0.7124, 0.0738], ["O", "2i", 0.1111, 0.5215, 0.2476], ["O", "2i", 0.2827, 0.0073, 0.9326], ["O", "2i", 0.3747, 0.3664, 0.3709], ["N", "2i", 0.3526, 0.3646, 0.7692]], "relaxed_in": "r²SCAN+rVV10", "starting_structure": "a measured one from the Crystallography Open Database"}, "ground_state": {"method": "r²SCAN+rVV10", "program": "dft", "energy_above_hull_meV_per_atom": 134, "magnetic_order": "none"}, "notes_on_the_results": {"notes": ["Without the coupling, neither edge is a threefold level that lies clear of the other bands, so no split-off energy is given.", "The remaining notes are on the crystal's structure and ground state.", "Its volume ends 8% smaller than in the measured structure from which it began. The calculation leaves out thermal and zero-point expansion.", "Another structure of this formula, in space group Pna2_1, made of separate C₆H₁₁O₂N and H₂O groups, lies 53 meV per atom below the crystal."]}, "run_times": {"this_property": ["r²SCAN single point, 2 runs (46 atoms): 5 s (32 k-points) and 14 s (112 k-points) on 16 vCPUs.", "r²SCAN single point with band energies, 3 runs (46 atoms, 32 k-points): from 7 s (bands at 30 k-points) to 41 s (bands at 131 k-points) on 16 vCPUs, summing to 65 s.", "r²SCAN+SOC single point with band energies (46 atoms, 32 k-points, with a search for the band edges over many further k-points): 19 s on 16 vCPUs (AMD EPYC).", "Together these used 27 vCPU-minutes."]}}